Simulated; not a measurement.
{"material": "amorphous Si₄O₅N₂", "defect": "Pt in place of Si", "method": "These results are calculated by density functional theory, in the hybrid HSE06 unless a key names another functional. The film is modelled by 6 periodic cells, with no surface, which were chosen from 32 for a low energy, a wide gap and few dangling bonds. First learned NEP potentials quenched them from the melt at about 4 K/ps and a chosen density, with springs against gas molecules, and the learned PET-MAD-S 1.6 annealed those. r²SCAN then aged each by keeping whichever of over 100 local disturbances lowered it, and r²SCAN+rVV10 relaxed it to zero stress. Plain r²SCAN then relaxed its atoms once more. Each site is a random Si atom of a cell. The film only relaxes about the defect, and isn't melted or annealed with it, so an impurity that was there during growth may be bonded otherwise. Our plane-wave PAW DFT code relaxed each charge at fixed volume and spin, first in r²SCAN (500 eV) from distorted starts and from the neighbouring charges' structures, and then in HSE06 (450 eV) from the best of those, at the k-point (¼, ¼, ¼), with Γ too for the band edges. Spin–orbit coupling and zero-point motion are left out. Charged cells have Kumagai and Oba's correction, and vertical levels that of Gake et al., both in our own code, with the film's dielectric constants from perturbation theory in r²SCAN, at Γ in one to three of its cells.", "known_error": "In our tests, mostly on vacancies, H and main-group guests in oxides and nitrides, a site's thermodynamic level in HSE06 moved by 0.05 eV in VASP at the same structures (root mean square), by 0.2 in a cell four times as large, and by 0.2 with 60% more starts, which moved a mean of six sites by 0.1. Most hardly moved, and a few by 1 eV or more. Those starts moved HSE06's vertical levels by 0.4 eV, and formation energies in both HSE06 and r²SCAN by 0.2, apart from two sites in Si₃N₄. Where we compared them, HSE06's gaps of such cells lay from about 1.5 eV under measured ones (SiO₂ and AlN) to about 1 over (Nb₂O₅), so whether a level near an edge is in a real film's gap isn't settled.", "check_against_measurements": "We found no measured level of an identified defect in an amorphous nitride. In HSE06, eleven vertical levels in amorphous oxides were 0.9 eV from measured absorption, photoemission and detrapping energies (root mean square), which misses our bar of 0.6, though an absorption also has the attraction that these leave out. The error in a change was 1.2 eV, against 2.1 for predicting none. HSE06's thermodynamic levels in two silicate glasses failed against redox potentials in melts: under 80% of pairs were in order, and changes were worse than predicting none. A melt compensates each charge and these cells don't, and the errors follow the defect's charge, by about 1 eV for each unit.", "warnings": ["Some of these results are doubtful; see the notes after them."], "definitions": "A level is the Fermi level at which two relaxed charges are equal in energy, whatever barrier lies between them. A vertical level keeps the atoms of its first charge, and has no attraction between electron and hole. Each method's edges are its own highest filled and lowest empty levels of the same cell with nothing added. They can be tail states, and they and the film's own traps can lie on the miscoordinated atoms that a fast quench leaves. U is the level at which a charge gains an electron less that at which it loses one. It is given only at sites where every carrier is on or beside the defect, and the spin on the Pt changes in both steps with no bond between anions made or broken, so its mean needn't be the difference of the mean levels. A carrier counts as spread if under about half of it lies in a sphere of 15 atoms' volume. So small a cell can't hold a shallow, hydrogen-like state. A state with no unpaired electron is spin-restricted. Each method has its own state of each charge, which is the lowest that it found, except that one with a spread carrier has to be 0.7 eV lower to count, and one with a carrier trapped elsewhere 0.5 eV. Charges that weren't tried can be lower, as the film itself can trap further carriers. A bond is any contact within 0.45 Å of the covalent radii's sum that no third atom bridges at over 80°. Formation energies have the Fermi level at the method's own valence edge, and exchange atoms with fcc Pt and Si. They leave out what the glass itself gained, where undoing the defect shows a gain. If the Pt held all the change, its formal valence would be the charge plus 4. An atom's spin or share is that in its Voronoi cell.", "charges_tried": ["+1", "0", "−1", "−2"], "charges_left_out_as_too_large_for_the_cell": ["−3", "−4"], "site": "1 of 6", "place_angstrom": [6.43, 7.84, 2.67], "bonds_of_the_Si_that_was_there_in_r2scan": "O at 1.62, O at 1.64, N at 1.74, N at 1.77 Å", "the_host_cells_atoms_by_number_of_bonds_in_r2scan": {"N": {"3": 20}, "O": {"2": 50}, "Si": {"4": 40}}, "structure_before_relaxing_made_from_the_r2scan_host": {"lattice_angstrom": [[11.574, -0.04, 0.203], [-0.044, 11.236, -0.075], [0.204, -0.074, 11.599]], "positions_angstrom": {"N1": [2.67, 6.9, 1.96], "N2": [1.54, 3.91, 9.04], "N3": [3.67, 4.65, 10.01], "N4": [10.98, 0.37, 2.3], "N5": [0.62, 5.3, 3.11], "N6": [0.27, 7.25, 7.81], "N7": [1.15, 5.14, 0.28], "N8": [6.5, 8.74, 4.16], "N9": [10.29, 5.96, 1.54], "N10": [2.75, 3.07, 4.61], "N11": [1.92, 1.65, 2.44], "N12": [7.87, 10.14, 11.27], "N13": [1.7, 2.28, 6.72], "N14": [1.36, 7.11, 5.52], "N15": [8.42, 1.54, 7.54], "N16": [3.26, 4.47, 2.18], "N17": [1.49, 9.8, 2.0], "N18": [11.43, 2.34, 4.51], "N19": [8.1, 7.32, 2.9], "N20": [2.43, 0.16, 0.03], "O21": [5.03, 6.6, 9.18], "O22": [5.14, 10.23, 11.0], "O23": [9.09, 9.21, 4.62], "O24": [10.49, 8.68, 2.41], "O25": [7.11, 7.86, 7.9], "O26": [2.79, 9.64, 9.6], "O27": [0.71, 4.52, 5.67], "O28": [4.56, 1.7, 6.12], "O29": [4.95, 10.43, 5.58], "O30": [8.1, 6.98, 5.73], "O31": [11.71, 1.29, 11.48], "O32": [6.52, 8.1, 10.41], "O33": [8.93, 1.25, 0.52], "O34": [4.67, 2.24, 2.72], "O35": [6.33, 2.94, 8.44], "O36": [5.36, 6.6, 2.75], "O37": [9.65, 4.29, 3.81], "O38": [0.66, 7.75, 0.39], "O39": [8.67, 1.97, 4.79], "O40": [6.57, 4.82, 10.17], "O41": [9.39, 6.57, 8.12], "O42": [7.19, 5.27, 7.56], "O43": [3.96, 11.08, 2.03], "O44": [6.07, 8.76, 1.37], "O45": [10.72, 8.95, 6.55], "O46": [6.19, 0.11, 3.42], "O47": [8.95, 7.99, 0.44], "O48": [11.11, 3.14, 2.02], "O49": [4.96, 9.07, 8.33], "O50": [9.83, 3.55, 6.44], "O51": [6.29, 0.99, 0.99], "O52": [2.81, 6.11, 7.8], "O53": [3.79, 3.86, 7.25], "O54": [8.78, 3.76, 8.95], "O55": [-0.03, 10.13, 4.14], "O56": [10.63, 6.48, 5.3], "O57": [3.46, 11.07, 7.55], "O58": [9.87, 8.58, 9.67], "O59": [10.29, 10.28, -0.01], "O60": [2.61, 8.63, 7.2], "O61": [1.62, 1.22, 9.22], "O62": [2.36, 2.65, 11.34], "O63": [7.38, 11.01, 5.55], "O64": [10.97, 2.32, 8.45], "O65": [6.02, 0.39, 7.92], "O66": [7.38, 1.24, 10.1], "O67": [10.99, 6.29, 10.4], "O68": [3.18, 8.76, 0.27], "O69": [9.99, 0.11, 6.04], "O70": [4.81, 6.0, 0.34], "Si71": [4.82, 0.29, 6.83], "Si72": [9.46, 7.47, 1.89], "Si73": [10.55, 7.19, 9.12], "Si74": [10.32, 9.93, 5.36], "Si75": [7.99, 6.66, 7.31], "Si76": [7.72, 0.6, 11.55], "Si77": [11.48, 6.28, 0.26], "Si78": [3.31, 2.71, 6.21], "Si79": [10.71, 4.64, 2.61], "Si80": [1.83, 5.39, 1.9], "Si81": [1.97, 8.3, 1.23], "Si82": [9.33, 9.21, 11.08], "Si83": [0.55, 5.83, 4.74], "Si84": [7.03, 1.47, 8.54], "Si85": [4.16, 6.0, 1.83], "Si86": [5.09, 5.49, 10.39], "Si87": [9.56, 2.81, 7.87], "Si88": [7.22, 4.23, 8.8], "Si89": [0.19, 1.89, 2.67], "Si90": [10.39, 0.54, 0.69], "Si91": [3.44, 9.58, 8.15], "Si92": [3.52, 10.02, 10.98], "Si93": [2.18, 4.1, 10.68], "Si94": [6.4, 9.29, 11.47], "Si95": [2.42, 0.09, 1.76], "Si96": [11.45, 9.98, 2.73], "Si97": [1.88, 7.21, 7.16], "Si98": [5.89, 7.92, 8.93], "Si99": [1.03, 2.44, 8.3], "Si100": [5.31, 0.81, 2.28], "Si101": [11.34, 7.48, 6.39], "Si102": [2.99, 4.64, 8.42], "Si103": [8.55, 0.85, 5.99], "Si104": [1.13, 3.0, 5.26], "Si105": [1.7, 1.26, 10.84], "Si106": [8.04, 8.01, 4.49], "Si107": [6.23, 10.35, 4.61], "Si108": [3.19, 2.88, 2.95], "Si109": [9.87, 3.07, 4.88], "Pt110": [6.43, 7.84, 2.67]}}, "gap_in_hse06_ev": 5.95, "gap_in_r2scan_ev": 4.99, "levels": [{"charges": "+1/0", "above_valence_edge_in_hse06_ev": 0.43, "below_conduction_edge_in_hse06_ev": 5.52, "above_valence_edge_in_r2scan_ev": 0.09}, {"charges": "0/−1", "above_valence_edge_in_hse06_ev": 2.36, "below_conduction_edge_in_hse06_ev": 3.59, "above_valence_edge_in_r2scan_ev": 1.81}, {"charges": "−1/−2", "above_valence_edge_in_hse06_ev": 4.14, "below_conduction_edge_in_hse06_ev": 1.81, "above_valence_edge_in_r2scan_ev": 3.38}], "vertical_levels": [{"from_charge": "+1", "to_charge": "0", "above_valence_edge_in_hse06_ev": 1.35, "below_conduction_edge_in_hse06_ev": 4.6}, {"from_charge": "0", "to_charge": "+1", "above_valence_edge_in_hse06_ev": -0.31, "below_conduction_edge_in_hse06_ev": 6.26, "notes_on_hse06": ["Here it lies within the valence band."]}, {"from_charge": "0", "to_charge": "−1", "above_valence_edge_in_hse06_ev": 3.6, "below_conduction_edge_in_hse06_ev": 2.35}, {"from_charge": "−1", "to_charge": "0", "above_valence_edge_in_hse06_ev": 1.36, "below_conduction_edge_in_hse06_ev": 4.59}, {"from_charge": "−1", "to_charge": "−2", "above_valence_edge_in_hse06_ev": 5.29, "below_conduction_edge_in_hse06_ev": 0.66}, {"from_charge": "−2", "to_charge": "−1", "above_valence_edge_in_hse06_ev": 2.47, "below_conduction_edge_in_hse06_ev": 3.48}], "u_by_charge_in_hse06_ev": {"0": 1.93, "−1": 1.78}, "states_in_hse06": [{"charge": "+1", "unpaired_electrons": 1, "carriers": "on or beside the defect", "lowest_of_the_charges_tried_at_fermi_levels": "below 0.43 eV", "formation_energy_in_r2scan_ev": 8.85, "correction_included_in_hse06_ev": 0.48, "bonds_of_the_added_Pt": "O at 1.88, N at 1.89, O at 1.92, N at 1.95 Å", "atoms_with_most_spin": [{"atom": "Pt110", "spin": 0.49}, {"atom": "O44", "spin": 0.25, "from_the_added_atom_angstrom": 1.9, "bonds": "Si at 1.67, Pt at 1.92 Å"}], "other_minima": [{"uncorrected_energy_over_this_in_hse06_ev": 0.27, "unpaired_electrons": 3}], "unpaired_electrons_tried_in_either_method": [1, 3, 5], "starts": {"HSE06": 6, "r²SCAN": 21}, "largest_force_ev_per_angstrom": 0.03, "relaxed_positions_of_atoms_that_moved_over_0.15_angstrom": {"N8": [6.77, 8.82, 4.18], "N19": [8.34, 7.3, 3.1], "O23": [9.28, 9.23, 4.8], "O36": [5.25, 6.37, 2.82], "O44": [5.69, 8.95, 1.43], "O45": [11.0, 9.11, 6.61], "O55": [0.07, 10.26, 4.13], "O56": [10.66, 6.64, 5.3], "Si72": [9.63, 7.49, 1.91], "Si74": [10.51, 10.06, 5.43], "Si106": [8.24, 8.06, 4.68], "Si107": [6.32, 10.45, 4.52], "Pt110": [6.57, 7.7, 2.6]}}, {"charge": "0", "unpaired_electrons": 0, "carriers": "on or beside the defect", "lowest_of_the_charges_tried_at_fermi_levels": "above 0.43 eV and below 2.36 eV", "formation_energy_in_r2scan_ev": 8.94, "bonds_of_the_added_Pt": "N at 1.90, O at 1.92, N at 1.97, O at 1.99 Å", "other_minima": [{"uncorrected_energy_over_this_in_hse06_ev": 0.09, "unpaired_electrons": 2}, {"uncorrected_energy_over_this_in_hse06_ev": 1.03, "unpaired_electrons": 4}], "unpaired_electrons_tried_in_either_method": [0, 2, 4], "starts": {"HSE06": 3, "r²SCAN": 23}, "largest_force_ev_per_angstrom": 0.024, "relaxed_positions_of_atoms_that_moved_over_0.15_angstrom": {"N8": [6.82, 8.79, 4.23], "N12": [7.77, 10.07, 11.43], "N19": [8.44, 7.3, 3.16], "O23": [9.32, 9.21, 4.92], "O26": [2.75, 9.81, 9.5], "O29": [5.06, 10.44, 5.45], "O36": [5.24, 6.4, 2.81], "O44": [5.55, 8.73, 1.35], "O45": [11.15, 9.17, 6.61], "O55": [0.08, 10.32, 4.12], "O56": [10.7, 6.67, 5.3], "O57": [3.48, 11.02, 7.37], "O66": [7.39, 1.07, 10.05], "O68": [3.05, 8.75, 0.1], "O69": [10.08, 0.24, 6.09], "Si72": [9.64, 7.49, 1.96], "Si74": [10.55, 10.09, 5.46], "Si94": [6.24, 9.26, 11.54], "Si101": [11.47, 7.61, 6.41], "Si106": [8.28, 8.04, 4.7], "Si107": [6.37, 10.4, 4.52], "Pt110": [6.66, 7.68, 2.62]}}, {"charge": "−1", "unpaired_electrons": 1, "carriers": "on or beside the defect", "lowest_of_the_charges_tried_at_fermi_levels": "above 2.36 eV and below 4.14 eV", "formation_energy_in_r2scan_ev": 10.75, "correction_included_in_hse06_ev": 0.22, "bonds_of_the_added_Pt": "N at 1.92, O at 2.01, O at 2.03, N at 2.08 Å", "atoms_with_most_spin": [{"atom": "Pt110", "spin": 0.63}, {"atom": "N8", "spin": 0.15, "from_the_added_atom_angstrom": 1.9, "bonds": "Si at 1.66, Si at 1.71, Pt at 1.92 Å"}, {"atom": "O36", "spin": 0.12, "from_the_added_atom_angstrom": 2.0, "bonds": "Si at 1.58, Pt at 2.01 Å"}], "other_minima": [{"uncorrected_energy_over_this_in_hse06_ev": 0.43, "unpaired_electrons": 3}], "unpaired_electrons_tried_in_either_method": [1, 3], "starts": {"HSE06": 4, "r²SCAN": 20}, "largest_force_ev_per_angstrom": 0.02, "relaxed_positions_of_atoms_that_moved_over_0.15_angstrom": {"N8": [7.01, 8.99, 4.0], "N12": [7.73, 10.05, 11.4], "N19": [8.45, 7.06, 3.23], "O22": [5.03, 10.31, 10.92], "O23": [9.38, 9.14, 4.94], "O25": [7.18, 7.86, 8.16], "O26": [2.73, 9.81, 9.49], "O28": [4.53, 1.63, 5.98], "O29": [5.12, 10.38, 5.45], "O30": [8.01, 7.08, 5.9], "O32": [6.33, 8.08, 10.57], "O36": [5.46, 6.08, 2.67], "O44": [5.43, 8.93, 1.44], "O45": [11.2, 9.17, 6.63], "O46": [6.24, 0.29, 3.38], "O47": [8.93, 7.97, 0.61], "O52": [2.83, 5.96, 7.77], "O53": [3.83, 3.71, 7.27], "O55": [0.07, 10.32, 4.12], "O56": [10.67, 6.63, 5.38], "O57": [3.5, 10.97, 7.34], "O60": [2.73, 8.49, 7.25], "O66": [7.38, 1.09, 10.05], "O68": [3.03, 8.75, 0.08], "O69": [10.1, 0.21, 6.11], "O70": [4.66, 6.01, 0.26], "Si71": [4.87, 0.23, 6.69], "Si72": [9.55, 7.44, 2.03], "Si74": [10.55, 10.05, 5.46], "Si82": [9.21, 9.15, 11.2], "Si94": [6.16, 9.3, 11.61], "Si101": [11.47, 7.6, 6.44], "Si106": [8.28, 8.01, 4.61], "Si107": [6.42, 10.46, 4.49], "Pt110": [6.59, 7.74, 2.6]}}, {"charge": "−2", "unpaired_electrons": 0, "carriers": "on or beside the defect", "lowest_of_the_charges_tried_at_fermi_levels": "above 4.14 eV", "formation_energy_in_r2scan_ev": 14.13, "correction_included_in_hse06_ev": 1.16, "bonds_of_the_added_Pt": "O at 2.00, N at 2.02, N at 2.06, O at 2.33 Å", "other_minima": [{"uncorrected_energy_over_this_in_hse06_ev": 0.05, "unpaired_electrons": 2}], "unpaired_electrons_tried_in_either_method": [0, 2], "starts": {"HSE06": 2, "r²SCAN": 22}, "largest_force_ev_per_angstrom": 0.036, "relaxed_positions_of_atoms_that_moved_over_0.15_angstrom": {"N12": [7.77, 10.2, 11.1], "N16": [3.13, 4.35, 2.12], "N19": [8.44, 7.1, 3.18], "N20": [2.25, 0.13, 0.01], "O21": [5.08, 6.49, 9.3], "O22": [4.96, 10.45, 10.73], "O23": [9.12, 9.18, 4.77], "O25": [7.16, 7.87, 8.22], "O26": [2.65, 9.63, 9.53], "O30": [8.03, 7.08, 5.92], "O31": [11.57, 1.26, 11.41], "O32": [6.24, 8.19, 10.6], "O36": [5.26, 5.99, 3.14], "O40": [6.57, 4.7, 10.27], "O44": [5.73, 9.52, 1.37], "O45": [10.87, 9.0, 6.58], "O47": [8.76, 8.02, 0.59], "O49": [4.88, 8.93, 8.34], "O59": [10.16, 10.26, 0.05], "O70": [4.8, 5.89, 0.46], "Si75": [7.96, 6.71, 7.46], "Si82": [9.18, 9.2, 11.14], "Si85": [4.23, 5.85, 2.03], "Si86": [5.1, 5.4, 10.53], "Si92": [3.38, 10.06, 10.9], "Si94": [6.18, 9.57, 11.43], "Si98": [5.83, 7.88, 9.09], "Pt110": [7.14, 8.38, 2.23]}}], "notes_on_the_results": {"warnings": ["HSE06 often shares a hole between two O in silica, as at five of our six sites of Al there, where spin resonance finds it on one."]}}